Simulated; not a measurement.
{"formula": "YGe2", "space_group": "Cmmm", "property": "electric field gradients and quadrupole couplings", "method": {"name": "r²SCAN", "program": "dft", "known_error": "In our tests on 74 crystals, 83 quadrupole couplings of various elements lay typically 10% from the measured ones, and within 25% four times in five, though small ones can be far off."}, "notes": ["The gradients are for atoms at rest. Vzz is the tensor's principal value of largest size. A coupling is the size of eQVzz/h, for the isotope's tabulated quadrupole moment Q (Stone, IAEA, INDC(NDS)-0833, 2021). A site's number counts its element's sites in the structure's order.", "The remaining notes are on the crystal's structure and ground state.", "A crystal with this formula and space group has been made, but this one began from another, predicted structure, and needn't have the same arrangement of atoms."], "caution": "Some of these results are doubtful; see the notes after them.", "structure": {"cell": {"a": 3.912, "b": 16.53, "c": 3.987}, "sites": [["Y", "4i", 0, 0.3611, 0], ["Ge", "2a", 0, 0, 0], ["Ge", "2c", 0.5, 0, 0.5], ["Ge", "4j", 0, 0.203, 0.5]], "relaxed_in": "r²SCAN", "starting_structure": "a guess, made by putting other elements into a known structure and scaling its cell"}, "values": {"sites": {"Y": {"Vzz_1e21_V_per_m2": -3.34, "asymmetry": 0.38}, "Ge1": {"Vzz_1e21_V_per_m2": -18.2, "asymmetry": 0.67, "Vzz_axis": "along b", "isotope": "73Ge", "quadrupole_coupling_size_MHz": 86.5, "highest_NQR_line_MHz": 13.9}, "Ge2": {"Vzz_1e21_V_per_m2": -19.7, "asymmetry": 0.51, "Vzz_axis": "along b", "isotope": "73Ge", "quadrupole_coupling_size_MHz": 93.2, "highest_NQR_line_MHz": 15.2}, "Ge3": {"Vzz_1e21_V_per_m2": -7.36, "asymmetry": 0.77, "Vzz_axis": "along c", "isotope": "73Ge", "quadrupole_coupling_size_MHz": 34.9, "highest_NQR_line_MHz": 5.52}}}, "ground_state": {"method": "r²SCAN", "program": "dft", "energy_above_hull_meV_per_atom": 44, "magnetic_order": "none"}, "notes_on_the_results": {"notes": ["By Löwdin's projections, Ge1's p orbital along the axis of Vzz holds 1.16 electrons, and the two across it 0.80 each on average; Ge2's p orbital along the axis of Vzz holds 1.19 electrons, and the two across it 0.78 each on average; Ge3's p orbital along the axis of Vzz holds 1.10 electrons, and the two across it 0.90 each on average. These counts move charge from anions to cations, so they compare only between sites with like neighbours, and to about 0.03 electron. In our tests such counts followed large changes of a gradient, but not always those of about 10%.", "At Y, a coarser mesh of k-points may change the gradient by up to a quarter, or by 0.04 × 10²¹ V/m² where it is small.", "The remaining notes are on the crystal's structure and ground state.", "Another structure of this formula, one built by analogy with a form of TmGe₂, in space group Cmcm, lies 10 meV per atom below the crystal."]}, "run_times": {"this_property": ["r²SCAN single point with electric field gradients (6 atoms, 3,264 k-points): 18 s on 16 vCPUs (AMD EPYC).", "r²SCAN single point with electric field gradients (6 atoms, 1,440 k-points): 24 s on 4 vCPUs (AMD EPYC).", "r²SCAN single point (6 atoms, 720 k-points): 25 s on 4 vCPUs (AMD EPYC).", "Together these used 8.1 vCPU-minutes."]}}